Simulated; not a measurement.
{"formula": "Ru2Al3", "space_group": "I4/mmm", "property": "pair of antisites", "of": {"defect": "Al and Ru on each other's sites", "charge": 0}, "method": {"name": "r²SCAN supercell, relaxed in a fixed cell", "program": "dft", "known_error": "It wasn't checked against measurement; in seven tests a larger cell changed it by up to 0.34 eV, and may change it by more where the two atoms aren't neighbours or leave their sites."}, "notes": ["Two nearby atoms of unlike elements, from among Al and Ru, were exchanged in a supercell of 60 atoms that repeats every 9.7 Å, and all atoms were relaxed in the fixed cell.", "An element's sites are numbered in the order in which the structure lists them."], "values": {"energy_to_exchange_two_nearby_atoms_eV": 2.51}, "structure": {"cell": {"a": 3.077, "c": 14.282}, "sites": [["Ru", "4e", 0, 0, 0.3942], ["Al", "2a", 0, 0, 0], ["Al", "4e", 0, 0, 0.1939]], "relaxed_in": "r²SCAN", "starting_structure": "a calculated one from the Materials Project"}, "ground_state": {"method": "r²SCAN", "program": "dft", "energy_above_hull_meV_per_atom": 0, "magnetic_order": "none"}, "notes_on_the_results": {"notes": ["The cheapest pair is Al2–Ru (2.51 Å), whose exchange takes 2.51 eV.", "The mean distance to the atoms that were nearest to each site goes from 2.63 to 2.66 Å with Ru on Al2's site and from 2.58 to 2.65 Å with Al on Ru's site.", "A learned potential (PET-OMat) gave DFT its first guesses, and found no other low minimum by pushing the atoms around this pair, leaving aside any in which it goes back. Also relaxed: Al2–Ru (2.86 Å), 0.73 eV higher; Al1–Ru (2.65 Å), 1.02 eV higher."]}, "run_times": {"this_property": ["The learned potential PET-OMat, relaxations of a supercell with an antisite pair (60 atoms, 3 defect positions): 19 s on 16 vCPUs (Intel Xeon).", "r²SCAN relaxation in a fixed cell, 5 runs (60 atoms, 24 k-points): from 1.8 min (6 steps) to 6.1 min (4 steps) on 16 vCPUs (AMD EPYC), summing to 21 min.", "r²SCAN single point, 7 runs: from 9 s (5 atoms, 2,100 k-points) to 5.0 min (60 atoms, 175 k-points) on 16 vCPUs, summing to 19 min.", "r²SCAN single point (5 atoms, 288 k-points): 4 s on 4 vCPUs (Intel Xeon).", "Together these used 11 vCPU-hours.", "Its runs, timed or not, include those on the perfect crystal."]}}